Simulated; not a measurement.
{"formula": "CaPd2Al4", "space_group": "P4_2/mnm", "property": "plasma frequency and Fermi velocity", "method": {"name": "r²SCAN", "program": "The DFT code and BoltzTraP2 26.3.1", "known_error": "In our tests on 28 metals, its plasma frequencies missed the measured ones by 13% in the median and were mostly too high, most of all in the magnets Fe and FeSn, at 1.7 and 2.6 times the measured."}, "notes": ["BoltzTraP2 interpolated the bands from 567 irreducible k-points. The sums over the Fermi surface are at 300 K, without spin–orbit coupling. The plasma frequency is Drude's, unscreened. All electrons are taken to have one mean free path λ, which isn't calculated. Correlations that make electrons heavier are left out."], "values": {"plasma_frequency_eV": 4.65, "rms_fermi_velocity_1e5_m_per_s": 5.58, "resistivity_times_mean_free_path_1e-16_ohm_m2": 15.0, "lowest_plasma_frequency_eV": 4.56, "highest_plasma_frequency_eV": 4.81, "resistivity_times_mean_free_path_along_best_axis_1e-16_ohm_m2": 14.9, "resistivity_times_mean_free_path_along_worst_axis_1e-16_ohm_m2": 15.1}, "structure": {"cell": {"a": 7.703, "c": 4.157}, "sites": [["Ca", "2a", 0, 0, 0], ["Pd", "4f", 0.2767, 0.2767, 0], ["Al", "8i", 0.1602, 0.5859, 0]], "relaxed_in": "r²SCAN", "starting_structure": "a calculated one from the Alexandria database"}, "ground_state": {"method": "r²SCAN", "program": "dft", "energy_above_hull_meV_per_atom": 68, "magnetic_order": "none"}, "notes_on_the_results": {"notes": ["The plasma frequency is 4.56 eV in the ab plane and 4.81 along c, with a root mean square of 4.65. On their own k-mesh, these sums have 0.47 states per eV and atom at the Fermi level.", "The resistivity times λ is 14.9 × 10⁻¹⁶ Ω m² in the ab plane and 15.1 along c, with a harmonic mean of 15.0."]}, "run_times": {"this_property": ["r²SCAN single point with band energies (14 atoms, 180 k-points, bands at 42 k-points): 20 s on 4 vCPUs (AMD EPYC).", "r²SCAN single point with band energies, 6 runs (14 atoms, 180 k-points): from 7 s (bands at 96 k-points) to 23 s (bands at 320 k-points) on 16 vCPUs (AMD EPYC), summing to 93 s.", "BoltzTraP2, band interpolation and Boltzmann transport, 4 runs (14 atoms, 8 bands): from 13 s (42 irreducible k-points) to 14 s (567 irreducible k-points) on 4 vCPUs (AMD EPYC), summing to 54 s.", "Together these used 30 vCPU-minutes."]}}